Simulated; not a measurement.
{"formula": "Rb3Mg2NpS6", "space_group": "C2/m", "property": "magnetic ground state among collinear orders", "method": {"name": "r²SCAN+rVV10", "program": "dft", "known_error": "On compounds of Ce, Yb and the actinides in our tests, it told rightly whether a magnet has a net moment or is an antiferromagnet in 29 of 41, and gave moments to 30 of 43 that have no magnetic order."}, "notes": ["The moments are spins alone, and a site's is that within a sphere whose radius is about 0.4 of its atom's shortest bond.", "A label such as S1 counts that element's sites, in the structure's order.", "The values with spin–orbit coupling rest on a further run, with no atom moved and the spins started along c. All the others leave it out. A small change in an actinide's spin doesn't show that the coupling matters little.", "A partly filled 5f shell has several states in r²SCAN, and a calculation can end in one that is up to 0.1 eV per atom above the lowest, with another gap and another ranking of the magnetic orders.", "The moments on neptunium are the spins alone, without the orbital moment, which opposes the spin and is usually as large or larger. The real moments on neptunium, and their order, may be quite different, or they may vanish.", "r²SCAN puts the filled 5f levels of neptunium too high and the empty ones too low, so the real gap may be much wider than r²SCAN's."], "caution": "Some of these results are doubtful; see the notes after them.", "structure": {"cell": {"a": 6.718, "b": 11.708, "c": 7.899, "beta": 106.5}, "sites": [["Rb", "2a", 0, 0, 0], ["Rb", "4g", 0, 0.3293, 0], ["Mg", "4h", 0, 0.1665, 0.5], ["Np", "2d", 0, 0.5, 0.5], ["S", "4i", 0.2334, 0, 0.6881], ["S", "8j", 0.2271, 0.3346, 0.6856]], "relaxed_in": "r²SCAN+rVV10", "starting_structure": "a calculated one from the Alexandria database"}, "values": {"magnetic_order": "antiferromagnetic", "kind_of_order_is_decided_in_this_method": false, "net_moment_μB_per_formula_unit": 0.0, "site_moments_μB": {"Np": [2.39, -2.39], "S1": [0.08, -0.08], "S2": [0.07, -0.07]}, "with_spin_orbit": {"sizes_of_spin_moments_μB": {"Np": 2.19}}, "without_it_on_the_same_k_points": {"sizes_of_spin_moments_μB": {"Np": 2.38}}, "list_of_orders": [{"order": "the ground state's order (spins opposed in 2/3 of the Np–Np pairs at 6.72 Å and none at 7.92 Å)", "energy_meV_per_magnetic_atom": -3.2}, {"order": "spins opposed in 2/3 of the Np–Np pairs at 6.72 Å and all at 7.92 Å", "energy_meV_per_magnetic_atom": -3.1}, {"order": "spins opposed in none of the Np–Np pairs at 6.72 Å and all at 7.92 Å", "energy_meV_per_magnetic_atom": -0.2}, {"order": "parallel spins", "energy_meV_per_magnetic_atom": 0}]}, "ground_state": {"method": "r²SCAN+rVV10", "program": "dft", "energy_above_hull_meV_per_atom": 53}, "notes_on_the_results": {"notes": ["By their coarse meshes of k-points, the list's energies can be several meV off.", "The magnetic order is undecided, since the lowest states are too close to rank with confidence. One of them has a net moment of 2.0 μB per formula unit, and the values are for another. Spins are opposed in all of the Np–Np pairs at 6.72 Å and in half at 6.75 Å. The spins form alternating (110) layers, 5.6 Å apart. With its spins parallel, the net moment is 2.00 μB per formula unit, which counts the spin outside the spheres too.", "This is the lowest state found from seven collinear starts. The list's distances and energies, per Np, are from rougher runs with fewer k-points, on the structure relaxed from parallel spins. With the two compared states relaxed and with the full k-points, this state lies 0.5 meV per Np below parallel spins. The gap depends on the order: in r²SCAN+rVV10 and on the same k-points, another state, with a net moment of 2.0 μB per formula unit, has a gap that is 0.17 eV narrower. The list leaves out the state without moments, which lies at +993.", "In its magnetic order, a distortion strains the crystal by up to 0.5%, which is averaged out in the structure that is given."]}}